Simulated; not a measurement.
{"formula": "Ta3ZnC2", "space_group": "P6_3/mmc", "property": "electric field gradients and quadrupole couplings", "method": {"name": "r²SCAN", "program": "dft", "known_error": "In our tests on 74 crystals, 83 quadrupole couplings of various elements lay typically 10% from the measured ones, and within 25% four times in five, though small ones can be far off."}, "notes": ["The gradients are for atoms at rest. Vzz is the tensor's principal value of largest size. A coupling is the size of eQVzz/h, for the isotope's tabulated quadrupole moment Q (Stone, IAEA, INDC(NDS)-0833, 2021). A site's number counts its element's sites in the structure's order.", "Spin–orbit coupling is left out, which can move the gradients at and beside Ta. In our tests it moved some heavy elements' by next to nothing, and Bi's in Bi₂Se₃ by over half."], "caution": "Some of these results are doubtful; see the notes after them.", "values": {"sites": {"Ta1": {"Vzz_1e21_V_per_m2": -3.16, "asymmetry": 0.0, "isotope": "181Ta", "quadrupole_coupling_size_MHz": 242, "highest_NQR_line_MHz": 51.8}, "Ta2": {"Vzz_1e21_V_per_m2": 11.8, "asymmetry": 0.0, "isotope": "181Ta", "quadrupole_coupling_size_MHz": 906, "highest_NQR_line_MHz": 194}, "Zn": {"Vzz_1e21_V_per_m2": -7.31, "asymmetry": 0.0, "Vzz_axis": "along c", "isotope": "67Zn", "quadrupole_coupling_size_MHz": 21.6, "highest_NQR_line_MHz": 6.47}, "C": {"Vzz_1e21_V_per_m2": 0.33, "asymmetry": 0.0}}}, "structure": {"cell": {"a": 3.138, "c": 18.611}, "sites": [["Ta", "2a", 0, 0, 0], ["Ta", "4f", "1/3", "2/3", 0.1334], ["Zn", "2b", 0, 0, 0.25], ["C", "4f", "1/3", "2/3", 0.5712]], "relaxed_in": "r²SCAN", "starting_structure": "a calculated one from the Open Quantum Materials Database"}, "ground_state": {"method": "r²SCAN", "program": "dft", "energy_above_hull_meV_per_atom": 68, "magnetic_order": "none"}, "notes_on_the_results": {"notes": ["At Ta1, Ta2 and C, a coarser mesh of k-points may change the gradient by up to a quarter, or by 0.04 × 10²¹ V/m² where it is small."]}, "run_times": {"this_property": ["r²SCAN single point with electric field gradients (12 atoms, 1,600 k-points): 11 s on 16 vCPUs (AMD EPYC).", "r²SCAN single point with electric field gradients (12 atoms, 768 k-points): 9 s on 4 vCPUs (AMD EPYC).", "Together these used 3.5 vCPU-minutes."]}}